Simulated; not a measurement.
{"formula": "C12H16Cd5Cl2N28O2", "space_group": "P-1", "property": "refractive index and optical absorption", "method": {"name": "r²SCAN+rVV10 by independent particles, moved to HSE06's gap, without excitons, local fields, phonons or spin–orbit coupling", "program": "dft", "known_error": "In our tests on 54 crystals with direct gaps over 1.2 eV, it missed the refractive index measured below the gap by 3% on average, while Abbe numbers were about a quarter too high, and absorption near the edge was often only half the measured."}, "notes": ["Local fields, which are strong in a molecule or a molecular ion, would lower the index most along its bonds, and can halve the birefringence, though they hardly changed a carbonate's.", "Coordinates of k are in the reciprocal axes of the conventional cell.", "The remaining notes are on the crystal's structure and ground state.", "r²SCAN makes azides too stable beside N₂. So an azide can seem stable though the real one would release energy by giving off N₂.", "The gap in r²SCAN+rVV10 is typically 20 to 30% too narrow, by our tests."], "structure": {"cell": {"a": 7.902, "b": 8.332, "c": 13.236, "alpha": 93.73, "beta": 107.55, "gamma": 108.66}, "sites": [["Cd", "1a", 0, 0, 0], ["Cd", "2i", 0.0419, 0.4908, 0.6414], ["Cd", "2i", 0.5019, 0.3061, 0.1025], ["C", "2i", 0.0533, 0.1813, 0.7796], ["C", "2i", 0.1097, 0.9475, 0.3079], ["C", "2i", 0.275, 0.4693, 0.2423], ["C", "2i", 0.2895, 0.9046, 0.3347], ["C", "2i", 0.4238, 0.7013, 0.4092], ["C", "2i", 0.4441, 0.6181, 0.3099], ["O", "2i", 0.265, 0.7578, 0.3864], ["N", "2i", 0.01, 0.7132, 0.8315], ["N", "2i", 0.0975, 0.4264, 0.2442], ["N", "2i", 0.0982, 0.248, 0.122], ["N", "2i", 0.1182, 0.1633, 0.8822], ["N", "2i", 0.1583, 0.3344, 0.7669], ["N", "2i", 0.2663, 0.3072, 0.932], ["N", "2i", 0.2776, 0.3584, 0.1661], ["N", "2i", 0.2898, 0.4093, 0.8633], ["N", "2i", 0.2999, 0.9924, 0.7151], ["N", "2i", 0.3131, 0.005, 0.0751], ["N", "2i", 0.3106, 0.8596, 0.7233], ["N", "2i", 0.3225, 0.7196, 0.7308], ["N", "2i", 0.3475, 0.882, 0.0516], ["N", "2i", 0.3777, 0.7586, 0.0317], ["H", "2i", 0.0699, 0.9575, 0.3797], ["H", "2i", 0.1386, 0.0729, 0.2831], ["H", "2i", 0.3211, 0.8799, 0.2614], ["H", "2i", 0.4107, 1.0137, 0.3892], ["H", "2i", 0.4012, 0.6103, 0.4638], ["H", "2i", 0.4346, 0.424, 0.6624], ["H", "2i", 0.4829, 0.7133, 0.2599], ["H", "2i", 0.4448, 0.189, 0.549], ["Cl", "2i", 0.1018, 0.3329, 0.492]], "relaxed_in": "r²SCAN+rVV10", "starting_structure": "a measured one from the Crystallography Open Database"}, "values": {"refractive_index_at_long_wavelengths": 1.75, "electronic_permittivity": 3.05, "refractive_index_at_589_nm": 1.78, "refractive_index_at_589_nm_by_polarisation": {"at 29° from c": 1.68, "at 49° from a": 1.7, "at 11° from b": 1.94}, "birefringence_at_long_wavelengths": 0.236, "birefringence_at_589_nm": 0.26, "abbe_number": 34, "onset_of_direct_absorption_at_1_per_μm_eV": 4.69, "onset_above_band_gap_eV": 0.12, "onset_of_direct_absorption_at_10_per_μm_eV": 5.75, "direct_absorption_at_589_nm_per_μm": 0, "efficiency_of_an_ideal_solar_cell_0.5_μm_thick_by_direct_absorption_percent": 0.0}, "ground_state": {"method": "r²SCAN+rVV10", "program": "dft", "energy_above_hull_meV_per_atom": 289, "magnetic_order": "none"}, "notes_on_the_results": {"notes": ["Every transition is moved up by 0.97 eV, which makes the least direct gap 4.59 eV, as in HSE06. That is also its band gap, to within 0.02 eV.", "The transition across r²SCAN+rVV10's least direct gap, at the zone-boundary point k = (0.5, 0, −0.5), is weak: its Kane energy 2|p|²/m is 0.07 eV, as a mean over polarisations. That is summed over the 2 transitions within about 0.03 eV of the lowest. The first transition at that point whose mean Kane energy is 1 eV or more lies 1.11 eV higher.", "Some polarisation reaches 1 per μm at 4.59 eV, and at 4.98 eV all of them do, a spread of 0.39 eV. The first polarisation lies at 28° from c and the last at 29° from a, 71° apart.", "Up to 12 eV, the mean ε₂, smoothed by 0.1 eV, has peaks of 4.7 at 7.0 eV, 3.5 at 7.8 eV and 2.3 at 8.7 eV.", "The onsets share the error of HSE06's gap. In our tests on crystals other than halides to which it gave 4 to 6 eV, HSE06 missed 14 measured band gaps by 0.4 eV on average, nearly always too narrow, and 28 edges of absorption by as much, either way."]}, "run_times": {"this_property": ["HSE06 single point with band energies (65 atoms, 12 k-points, bands at 7 k-points): 44 s on 32 vCPUs (AMD EPYC).", "r²SCAN+rVV10 single point with independent-particle optics (65 atoms, 24 k-points, 12-point k-mesh for the optics, 340 bands, k·p interpolation between the k-points): 66 s on 16 vCPUs (AMD EPYC).", "r²SCAN+rVV10 single point with independent-particle optics (65 atoms, 24 k-points, 1 k-point for the optics, 105 empty bands): 69 s on 16 vCPUs (AMD EPYC).", "Together these used 59 vCPU-minutes."]}}